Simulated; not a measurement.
{"formula": "C18H12CuS12", "space_group": "P-1", "property": "magnetic ground state among collinear orders", "method": {"name": "r²SCAN+rVV10", "program": "dft", "known_error": "On metals with no moment on V to Ni or in an f shell in our tests, it told rightly whether a magnet has a net moment or is an antiferromagnet in 4 of 7, gave moments to 7 of 18 that have no magnetic order, and made weak magnets' moments several times too large. Its competing phases and elements may have used any of our builds. Put on one zero, their energies agreed within 0.13 meV per atom in nine of ten, but about one magnetic run in fifty ended in another state."}, "notes": ["The moments are spins alone, and a site's is that within a sphere whose radius is about 0.4 of its atom's shortest bond.", "A label such as S2 counts that element's sites, in the structure's order.", "Without a U, r²SCAN+rVV10 can turn an insulating salt or complex with moments into a metal.", "r²SCAN+rVV10 can give a metal moments that are too large, or that the real one lacks, and can choose the wrong order."], "caution": "Some of these results are doubtful; see the notes after them.", "values": {"magnetic_order": "antiferromagnetic", "kind_of_order_is_decided_in_this_method": true, "net_moment_μB_per_formula_unit": 0.0, "site_moments_μB": {"Cu": [0.4, -0.4], "S2": [0.05, -0.05], "S5": [0.05, -0.05]}, "list_of_orders": [{"order": "the ground state's order (spins opposed in all of the Cu–Cu pairs at 6.41 Å, all at 7.23 Å and all at 12.01 Å)", "energy_meV_per_magnetic_atom": -13.4}, {"order": "spins opposed in all of the Cu–Cu pairs at 6.41 Å, all at 7.23 Å and none at 12.01 Å", "energy_meV_per_magnetic_atom": -13.1}, {"order": "spins opposed in all of the Cu–Cu pairs at 6.41 Å, none at 7.23 Å and none at 12.01 Å", "energy_meV_per_magnetic_atom": -12.7}, {"order": "spins opposed in all of the Cu–Cu pairs at 6.41 Å, none at 7.23 Å and all at 12.01 Å", "energy_meV_per_magnetic_atom": -12.6}, {"order": "parallel spins", "energy_meV_per_magnetic_atom": 0}]}, "structure": {"cell": {"a": 6.394, "b": 7.232, "c": 12.006, "alpha": 89.85, "beta": 96.87, "gamma": 103.83}, "sites": [["Cu", "1a", 0, 0, 0], ["C", "2i", 0.1039, 0.1145, 0.2529], ["C", "2i", 0.1051, 0.5824, 0.1819], ["C", "2i", 0.2317, 0.5413, 0.0855], ["C", "2i", 0.2792, 0.6315, 0.2789], ["C", "2i", 0.3057, 0.1119, 0.223], ["C", "2i", 0.3707, 0.2151, 0.4329], ["C", "2i", 0.462, 0.2745, 0.5403], ["C", "2i", 0.4757, 0.5766, 0.1321], ["C", "2i", 0.477, 0.6301, 0.2517], ["H", "2i", 0.0236, 0.5417, 0.8019], ["H", "2i", 0.0286, 0.7013, 0.1633], ["H", "2i", 0.1699, 0.3939, 0.0551], ["H", "2i", 0.2111, 0.6338, 0.0152], ["H", "2i", 0.4226, 0.3089, 0.9111], ["H", "2i", 0.4623, 0.5511, 0.8761], ["S", "2i", 0.095, 0.1758, 0.3913], ["S", "2i", 0.1298, 0.9397, 0.839], ["S", "2i", 0.2609, 0.6892, 0.4165], ["S", "2i", 0.3068, 0.3126, 0.6437], ["S", "2i", 0.3435, 0.0533, 0.0905], ["S", "2i", 0.4779, 0.8279, 0.6704]], "relaxed_in": "r²SCAN+rVV10", "starting_structure": "a measured one from the Crystallography Open Database"}, "ground_state": {"method": "r²SCAN+rVV10", "program": "dft", "energy_above_hull_meV_per_atom": 199}, "notes_on_the_results": {"notes": ["By their coarse meshes of k-points, the list's energies can be several meV off.", "Spins are opposed in all of the Cu–Cu pairs at 6.39 Å and in all at 7.23 Å. The spins form alternating (−1 1 1) layers, 5.0 Å apart. With its spins parallel, the net moment is 1.01 μB per formula unit, which counts the spin outside the spheres too.", "This is the lowest state found from nine collinear starts. The list's distances and energies, per Cu, are from rougher runs with fewer k-points, on the structure relaxed from parallel spins. With the two compared states relaxed and with the full k-points, this state lies 14.1 meV per Cu below parallel spins. The list leaves out further states, from −0.4 up.", "The ground state's Fermi level lies about 0.6 eV below a gap of about 1.2 eV, with 6 holes between them for every 86 atoms."]}}